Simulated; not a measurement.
{"formula": "Na10CaSn12", "space_group": "I-43m", "property": "elastic stiffness", "method": {"name": "r²SCAN, from the stresses under strains of about 1% with the atoms relaxed, at 0 K", "program": "dft", "known_error": "In our tests of r²SCAN on semiconductors and insulators without moments, the bulk modulus was typically 6% from the measured one (167 crystals), and the shear modulus 4%, mostly too high (57)."}, "notes": ["The constants are the independent ones, in Voigt's notation.", "The first three moduli are a polycrystal's, as Hill's means of Reuss's and Voigt's bounds, and they give the sound speeds and the Debye temperature. The hydrostatic bulk modulus is a single crystal's, in the limit of zero pressure. The minimum conductivity is Cahill's estimate of what vibrations alone would carry in the same solid fully disordered, at high temperature, and isn't the crystal's.", "An elastically stable crystal can still have unstable vibrations.", "The values leave out spin–orbit coupling."], "values": {"bulk_modulus_GPa": 23.5, "shear_modulus_GPa": 12.4, "young_modulus_GPa": 31.6, "poisson_ratio": 0.28, "elastically_stable": true, "elastic_constants_GPa": {"C11": 34.3, "C12": 18.2, "C44": 16.5}, "density_g_per_cm3": 3.99, "hydrostatic_bulk_modulus_GPa": 23.5, "bulk_modulus_bounds_GPa": [23.5, 23.5], "shear_modulus_bounds_GPa": [11.6, 13.1], "universal_anisotropy_index": 0.64, "bulk_over_shear_modulus": 1.9, "young_moduli_along_x_y_z_GPa": [21.7, 21.7, 21.7], "linear_compressibilities_along_x_y_z_per_TPa": [14.1, 14.1, 14.1], "longitudinal_sound_speed_km_per_s": 3.17, "transverse_sound_speed_km_per_s": 1.76, "mean_sound_speed_km_per_s": 1.96, "debye_temperature_K": 187, "minimum_lattice_thermal_conductivity_W_per_m_K": 0.38}, "structure": {"cell": {"a": 11.211}, "sites": [["Na", "8c", 0.1937, 0.1937, 0.1937], ["Na", "12d", 0.25, 0.5, 0], ["Ca", "2a", 0, 0, 0], ["Sn", "24g", 0.091, 0.091, 0.7212]], "relaxed_in": "r²SCAN", "starting_structure": "a measured one from the Crystallography Open Database"}, "ground_state": {"method": "r²SCAN", "program": "dft", "energy_above_hull_meV_per_atom": 0, "magnetic_order": "none"}, "notes_on_the_results": {"notes": ["The remaining notes are on the crystal's structure and ground state.", "At its size, the gap in r²SCAN is typically 20 to 40% too narrow, by our tests, and can be under half the real one."]}, "run_times": {"this_property": ["r²SCAN relaxation in a fixed cell for the elastic constants, 3 runs (23 atoms, 5×5×5 k-mesh): from 34 s (3 steps) to 1.8 min (4 steps) on 16 vCPUs (AMD EPYC), summing to 3.8 min."]}}